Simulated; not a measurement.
{"formula": "KF", "space_group": "Fm-3m", "property": "the optical frequencies, with the atoms that move in each", "method": {"name": "lattice dynamics at Γ, starting from the crystal as relaxed in PBEsol", "program": "our DFT code", "run_in": "PBEsol", "as_run": ["Our DFT code calculated the vibrations at Γ by perturbation theory in PBEsol, for the relaxed crystal."], "in_general": "The harmonic frequencies at the zone centre of the primitive cell are calculated in the ground state's own method and magnetic order, for a metal or an insulator. They leave out the longitudinal shift, anharmonicity and the rest of the zone, so they can't show that a crystal is stable. Against 15 or more crystals' measurements, r²SCAN's and HSE06's highest frequency was typically 2 or 3% off, more if soft. Our DFT code gives the force constants, or VASP the forces on displaced atoms, from which our own scripts take them. The scripts impose the crystal's symmetry and the acoustic sum rule, and find the modes."}, "notes": ["Our DFT code calculated the vibrations at Γ by perturbation theory in PBEsol, for the relaxed crystal."], "values": {"lowest_optical_vibration_at_Γ_in_cm⁻¹": 179, "highest_vibration_at_Γ_without_the_longitudinal_shift_in_cm⁻¹": 179}, "structure": {"cell": {"a": 5.307}, "sites": [["K", "4a", 0, 0, 0], ["F", "4b", 0.5, 0.5, 0.5]], "relaxed_in": "PBEsol", "starting_structure": "a measured one from the Crystallography Open Database"}, "notes_on_the_results": {"notes": ["Optical vibrations at Γ in cm⁻¹: 179 (×3). Its kinetic energy is 67% F and 33% K. In a polar crystal these are the transverse frequencies.", "Each element's frequency in cm⁻¹, if one of its atoms moved in every primitive cell, all in step, with the other atoms held, as a root mean square over sites and directions: K 103 and F 147. That leaves out the forces between an atom and its own copies, the nearest 3.8 Å away, so an atom that moved alone could be far faster. The root mean square of all the frequencies at Γ, with the three acoustic ones as zero, is 127 cm⁻¹."]}, "run_times": {"this_calculation": ["Our DFT code, PBEsol DFPT Γ-point phonons with their ground state (2 atoms, 6×6×6 k-mesh): 1 s on 4 vCPUs (Intel Xeon)."]}}